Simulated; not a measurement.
{"formula": "TiCoCuIn", "space_group": "F-43m", "property": "orbital make-up of the electronic states", "method": {"name": "r²SCAN, with Löwdin's projections of the states", "program": "our DFT code", "known_error": "In our tests on 61 crystals, our DFT code and VASP agreed within 0.05 eV on a centre and 1 point on a share nine times in ten, but another choice of orbitals often changes a share by 10 to 60% of itself, and typically moves a centre by 0.1 eV, or by 0.3 for an early metal's d and 0.7 for a metal's p."}, "notes": ["Our DFT code projects the states on free atoms' orbitals, made orthogonal by Löwdin's method, and our own script averages over energy, so counts and shares are approximate.", "A shell's centre is the mean energy of the middle 80% of its filled states, over all its element's atoms, and its marks are the means around their 10% and 90% points. Its count includes its share of the bonds, so a formally empty shell has one too.", "Energies are from the Fermi level, and states are counted down to −12 eV, or −17 for Ti 3d, In 5s and In 5p. A shell may have gaps between its marks, so its centre is a mean and needn't be a level. Weight in a distant band can pull a mark far out, and the centre too.", "Densities of states are of both spins, and are converged to about 5%, except beside narrow peaks and in dips. Those at the Fermi level are averaged over about 0.1 eV, so beside a steep edge they take in its tail.", "The rest of the states lies in shells that aren't named, such as most elements' outer s, or in no orbital, as between the atoms. Most metals' empty p shells aren't projected on, so their neighbours' counts and shares take in part of that weight.", "These states are calculated without spin–orbit coupling, which would split In 5p.", "The remaining notes are on the crystal's structure and ground state.", "r²SCAN puts the magnetic metals Cr, Fe and Co too low in energy beside many of their compounds, so one that has been made can seem unstable, most of all where that element is among its competing phases.", "r²SCAN can give a metal moments that are too large, or that the real one lacks, and can choose the wrong order."], "caution": "The crystal's structure or ground state is in some doubt; see the notes after the results.", "values": {"filled_shells": {"Ti 3d": {"electrons_per_atom": 3.0, "centre_eV": -2.0, "lower_mark_eV": -4.8, "upper_mark_eV": -0.4}, "Co 3d": {"electrons_per_atom": 7.8, "centre_eV": -2.44, "lower_mark_eV": -4.0, "upper_mark_eV": -1.2}, "Cu 3d": {"electrons_per_atom": 9.7, "centre_eV": -3.71, "lower_mark_eV": -4.4, "upper_mark_eV": -2.7}, "In 5s": {"electrons_per_atom": 1.2, "centre_eV": -7.0, "lower_mark_eV": -8.9, "upper_mark_eV": -3.1}, "In 5p": {"electrons_per_atom": 2.9, "centre_eV": -3.46, "lower_mark_eV": -6.2, "upper_mark_eV": -1.1}}, "states_at_the_fermi_level_per_eV_per_atom": 0.44, "mean_states_per_eV_per_atom_in_ranges_from_the_fermi_level": {"−1.5 to 0 eV": 0.59, "−0.3 to 0 eV": 0.48, "0 to 0.3 eV": 0.63, "0 to 1.5 eV": 0.99}, "shares_at_the_fermi_level_percent": {"Ti 3d": 51, "Co 3d": 24, "Cu 3d": 9, "In 5p": 8, "the rest": 8}, "states_at_the_fermi_level_per_eV_per_atom_of_its_element": {"Ti 3d": 0.9, "Co 3d": 0.42, "Cu 3d": 0.16, "In 5s": 0.009, "In 5p": 0.14}}, "structure": {"cell": {"a": 6.157}, "sites": [["Ti", "4a", 0, 0, 0], ["Co", "4c", 0.25, 0.25, 0.25], ["Cu", "4d", 0.75, 0.75, 0.75], ["In", "4b", 0.5, 0.5, 0.5]], "relaxed_in": "r²SCAN", "starting_structure": "a calculated one from the Open Quantum Materials Database"}, "ground_state": {"method": "r²SCAN", "program": "our DFT code", "energy_above_hull_meV_per_atom": 62, "magnetic_order": "antiferromagnetic"}, "notes_on_the_results": {"notes": ["Within 1.5 eV of the Fermi level the density of states, per eV and atom and averaged over about 0.1 eV, is highest (2.63) at +1.30 eV. Within 1.5 eV of the Fermi level it is lowest (0.30) at +0.45 eV.", "The remaining notes are on the crystal's structure and ground state.", "In its magnetic order, a distortion shifts atoms by up to 0.01 Å, which is averaged out in the structure that is given."]}, "run_times": {"this_property": ["Our DFT code, r²SCAN single point with density of states (8 atoms, 10×10×10 k-mesh, 18×18×18 k-mesh for the density of states, spin-polarised): 2.3 min on 16 vCPUs (AMD EPYC)."]}}